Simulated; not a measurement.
{"series": "dissociative adsorption, as the crystal changes (reaction: Sb(CH₃)₃(g) → Sb(CH₃)₂* + CH₃*; face: (001)-β2(2×4); cover of the other sites: none; at the two atoms of one dimer (bare As and bare As))", "what_changes": "the crystal", "about": "These values are gathered from the members' own records, and the series may have further members that aren't given here. A pair of members is compared in the methods that have both. The methods disagree on it if two put it in opposite orders, each by more than any stated margin, and it's otherwise too close to tell if one is within that margin. Signs are counted likewise. A percentage is null where the mean size is within the margin. Agreement between methods doesn't show that they're right.", "quantities": [{"quantity": "the adsorption energy, in eV", "methods_and_checks": ["Plane-wave PAW DFT on slabs in the DFT code, with no zero-point terms. A learned potential proposed the structures, r²SCAN+rVV10 converged them, and any other method is a single point on those. This sort of step missed our check against measurements. Against 3 measured activation energies of hydrides' and HCl's sticking on Si(001) and Ge(001), with zero-point terms added and the lowest of our mechanisms for each, r²SCAN+rVV10 was off by 0.33 eV on average (98% of their mean size), and too low in each. On the same structures the error was 0.26 eV (77%) in HSE06-D3(BJ), 0.21 eV (62%) in rev-vdW-DF2, 0.19 eV (57%) in RPBE. An apparent activation energy of sticking is only a rough measure of the saddle's energy from the gas. RPBE has no dispersion term, so can put a state that dispersion binds, as it does a large adsorbed molecule, far too high. The methods' agreement is therefore also counted without it."], "members": [{"member": "GaAs", "note": "Its own record lists a doubt. ", "r²SCAN+rVV10": -1.21, "HSE06-D3(BJ)": -1.54, "rev-vdW-DF2": -0.99, "RPBE": -0.21}, {"member": "InAs", "note": "Its own record lists a doubt. ", "r²SCAN+rVV10": -1.07, "HSE06-D3(BJ)": -1.38, "rev-vdW-DF2": -0.86, "RPBE": -0.1}], "agreement": {"margin": 0.03, "all methods but RPBE": {"on_each_member's_sign": {"agree": 2, "disagree": 0}, "on_each_pair's_order": {"agree": 1, "disagree": 0}}, "all methods": {"on_each_member's_sign": {"agree": 2, "disagree": 0}, "on_each_pair's_order": {"agree": 1, "disagree": 0}}, "HSE06-D3(BJ) against r²SCAN+rVV10": {"on_each_member's_sign": {"agree": 2, "disagree": 0}, "on_each_pair's_order": {"agree": 1, "disagree": 0}, "mean_difference": -0.32, "mean_absolute_difference_as_percent_of_the_mean_size": 28.1, "mean_absolute_difference_in_changes_between_members_as_percent_of_their_mean_size": 14.3}, "rev-vdW-DF2 against r²SCAN+rVV10": {"on_each_member's_sign": {"agree": 2, "disagree": 0}, "on_each_pair's_order": {"agree": 1, "disagree": 0}, "mean_difference": 0.215, "mean_absolute_difference_as_percent_of_the_mean_size": 18.9, "mean_absolute_difference_in_changes_between_members_as_percent_of_their_mean_size": 7.1}, "RPBE against r²SCAN+rVV10": {"on_each_member's_sign": {"agree": 2, "disagree": 0}, "on_each_pair's_order": {"agree": 1, "disagree": 0}, "mean_difference": 0.985, "mean_absolute_difference_as_percent_of_the_mean_size": 86.4, "mean_absolute_difference_in_changes_between_members_as_percent_of_their_mean_size": 21.4}}}, {"quantity": "the reaction energy, in eV", "methods_and_checks": ["Plane-wave PAW DFT on slabs in the DFT code, with no zero-point terms. A learned potential proposed the structures, r²SCAN+rVV10 converged them, and any other method is a single point on those. This sort of step missed our check against measurements. Against 3 measured activation energies of hydrides' and HCl's sticking on Si(001) and Ge(001), with zero-point terms added and the lowest of our mechanisms for each, r²SCAN+rVV10 was off by 0.33 eV on average (98% of their mean size), and too low in each. On the same structures the error was 0.26 eV (77%) in HSE06-D3(BJ), 0.21 eV (62%) in rev-vdW-DF2, 0.19 eV (57%) in RPBE. An apparent activation energy of sticking is only a rough measure of the saddle's energy from the gas. RPBE has no dispersion term, so can put a state that dispersion binds, as it does a large adsorbed molecule, far too high. The methods' agreement is therefore also counted without it."], "members": [{"member": "GaAs", "note": "Its own record lists a doubt. ", "r²SCAN+rVV10": -0.52, "HSE06-D3(BJ)": -0.81, "rev-vdW-DF2": -0.36, "RPBE": 0.58}, {"member": "InAs", "note": "Its own record lists a doubt. ", "r²SCAN+rVV10": -1.01, "HSE06-D3(BJ)": -1.36, "rev-vdW-DF2": -0.78, "RPBE": 0.21}], "agreement": {"margin": 0.03, "all methods but RPBE": {"on_each_member's_sign": {"agree": 2, "disagree": 0}, "on_each_pair's_order": {"agree": 1, "disagree": 0}}, "all methods": {"on_each_member's_sign": {"agree": 0, "disagree": 2}, "on_each_pair's_order": {"agree": 1, "disagree": 0}}, "HSE06-D3(BJ) against r²SCAN+rVV10": {"on_each_member's_sign": {"agree": 2, "disagree": 0}, "on_each_pair's_order": {"agree": 1, "disagree": 0}, "mean_difference": -0.32, "mean_absolute_difference_as_percent_of_the_mean_size": 41.8, "mean_absolute_difference_in_changes_between_members_as_percent_of_their_mean_size": 12.2}, "rev-vdW-DF2 against r²SCAN+rVV10": {"on_each_member's_sign": {"agree": 2, "disagree": 0}, "on_each_pair's_order": {"agree": 1, "disagree": 0}, "mean_difference": 0.195, "mean_absolute_difference_as_percent_of_the_mean_size": 25.5, "mean_absolute_difference_in_changes_between_members_as_percent_of_their_mean_size": 14.3}, "RPBE against r²SCAN+rVV10": {"on_each_member's_sign": {"agree": 0, "disagree": 2}, "on_each_pair's_order": {"agree": 1, "disagree": 0}, "mean_difference": 1.16, "mean_absolute_difference_as_percent_of_the_mean_size": 151.6, "mean_absolute_difference_in_changes_between_members_as_percent_of_their_mean_size": 24.5}}}]}